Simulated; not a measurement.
{"formula": "Tl3Cu2CrF9", "space_group": "C2/m", "property": "orbital make-up of the electronic states", "method": {"name": "r²SCAN+U (U = 3 eV on Cu and 1 eV on Cr), with Löwdin's projections of the states", "program": "our DFT code", "known_error": "In our tests on eleven compounds of Cr to Ni, VASP's U, which acts on other orbitals than our DFT code's, gave the d states 1 to 9 points more of the valence edge, in one made the lowest empty state another band's, and moved the d states' centre up by up to 0.4 eV and the anion's p down by up to 0.6 in the five where those were compared, while another choice of orbitals often changes a share by 10 to 60% of itself."}, "notes": ["Our DFT code projects the states on free atoms' orbitals, made orthogonal by Löwdin's method, and our own script averages over energy, so counts and shares are approximate.", "A shell's centre is the mean energy of the middle 80% of its filled states, over all its element's atoms, and its marks are the means around their 10% and 90% points. Its count includes its share of the bonds, so a formally empty shell has one too.", "What a shell has below the lowest energy that is counted, as in the 2s bands of N, O and F, is left out, so its count can be short.", "Energies are from the Fermi level, and states are counted down to −12 eV, or −17 for Tl 6s. A shell may have gaps between its marks, so its centre is a mean and needn't be a level. Weight in a distant band can pull a mark far out, and the centre too.", "The U lowers the filled states of the shell that it acts on and raises the empty ones, so these figures depend on its size.", "Densities of states are of both spins, and are converged to about 5%, except beside narrow peaks and in dips. Those at the Fermi level are averaged over about 0.1 eV, so beside a steep edge they take in its tail.", "The rest of the states lies in shells that aren't named, such as most elements' outer s, or in no orbital, as between the atoms. Most metals' empty p shells aren't projected on, so their neighbours' counts and shares take in part of that weight.", "These states are calculated without spin–orbit coupling, which would split Tl 6p.", "The remaining notes are on the crystal's structure and ground state.", "r²SCAN+U can choose the wrong magnetic order, or give one to a crystal that really has none."], "caution": "The crystal's structure or ground state is in some doubt; see the notes after the results.", "structure": {"cell": {"a": 10.697, "b": 5.654, "c": 7.269, "beta": 96.59}, "sites": [["Tl", "2a", 0, 0, 0], ["Tl", "4i", 0.3315, 0, 0.685], ["Cu", "4i", 0.3393, 0, 0.16], ["Cr", "2c", 0, 0, 0.5], ["F", "2b", 0, 0.5, 0], ["F", "4e", 0.25, 0.25, 0], ["F", "4i", 0.1394, 0, 0.3571], ["F", "8j", 0.082, 0.2425, 0.6585]], "relaxed_in": "r²SCAN+U (U = 3 eV on Cu and 1 eV on Cr)", "starting_structure": "a calculated one from the Alexandria database"}, "values": {"filled_shells": {"Tl 6s": {"electrons_per_atom": 1.9, "centre_eV": -3.98, "lower_mark_eV": -7.0, "upper_mark_eV": -2.2}, "Tl 6p": {"electrons_per_atom": 0.5, "centre_eV": -5.44, "lower_mark_eV": -6.9, "upper_mark_eV": -2.8}, "Cu 3d": {"electrons_per_atom": 9.5, "centre_eV": -2.87, "lower_mark_eV": -5.5, "upper_mark_eV": -1.6}, "Cr 3d": {"electrons_per_atom": 3.9, "centre_eV": -3.99, "lower_mark_eV": -7.2, "upper_mark_eV": -1.9}, "F 2p": {"electrons_per_atom": 5.6, "centre_eV": -5.42, "lower_mark_eV": -7.1, "upper_mark_eV": -3.3}}, "states_at_the_fermi_level_per_eV_per_atom": 0.082, "mean_states_per_eV_per_atom_in_ranges_from_the_fermi_level": {"−1.5 to 0 eV": 0.059, "−0.3 to 0 eV": 0.12, "0 to 0.3 eV": 0.1, "0 to 1.5 eV": 0.045}, "shares_at_the_fermi_level_percent": {"Cu 3d": 84, "F 2p": 11, "Cr 3d": 1, "the rest": 4}, "states_at_the_fermi_level_per_eV_per_atom_of_its_element": {"Tl 6s": 0.0, "Tl 6p": 0.002, "Cu 3d": 0.51, "Cr 3d": 0.01, "F 2p": 0.015}}, "ground_state": {"method": "r²SCAN+U", "program": "our DFT code", "energy_above_hull_meV_per_atom": 31, "magnetic_order": "ferromagnetic", "kind_of_order_is_decided_in_this_method": false}, "notes_on_the_results": {"notes": ["Within 1.5 eV of the Fermi level the density of states, per eV and atom and averaged over about 0.1 eV, is highest (0.23) at the lower end of that range. Unaveraged, it is under 0.002, as in a gap or a very light band, from about −1.32 to −0.48 eV.", "The remaining notes are on the crystal's structure and ground state.", "The crystal's relaxation began in space group P-3m1 with 15 atoms in the primitive cell, and didn't keep that symmetry.", "The lowest calculated mixture of competing phases rests on the fitted energy of Cu, with which that metal's compounds are usually off by 0.1 eV for each of its atoms, and seldom by over 0.3. Alloys and other metal-rich compounds of Cu are left out in r²SCAN+U, and one of them might lower the mixture.", "The magnetic order is undecided, since the lowest states are too close to rank with confidence.", "The electrons with a U may settle in several states, and this is the lowest that a search found in this cell.", "The crystal comes out as a metal with its U, which suits insulators: a U favours moments, and an order of charges or orbitals that would open a gap can be missed."]}, "run_times": {"this_property": ["Our DFT code, r²SCAN+U single point with density of states (15 atoms, 245 k-points, 1,521-point k-mesh for the density of states, spin-polarised): 80 s on 16 vCPUs (AMD EPYC)."]}}